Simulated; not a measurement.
{"formula": "AgCoSe2", "space_group": "C2/m", "property": "electric field gradients and quadrupole couplings", "method": {"name": "r²SCAN", "program": "dft", "known_error": "In our tests on 74 crystals, 83 quadrupole couplings of various elements lay typically 10% from the measured ones, and within 25% four times in five, though small ones can be far off."}, "notes": ["The gradients are for atoms at rest. Vzz is the tensor's principal value of largest size. A coupling is the size of eQVzz/h, for the isotope's tabulated quadrupole moment Q (Stone, IAEA, INDC(NDS)-0833, 2021). A site's number counts its element's sites in the structure's order.", "The remaining notes are on the crystal's structure and ground state.", "r²SCAN puts Cu's and Ag's filled d levels too high, so such a compound's gap is typically 0.6 to 1.1 eV too narrow, and can close."], "caution": "Some of these results are doubtful; see the notes after them.", "values": {"sites": {"Ag": {"Vzz_1e21_V_per_m2": -17.9, "asymmetry": 0.03}, "Co1": {"Vzz_1e21_V_per_m2": 3.91, "asymmetry": 0.07, "Vzz_axis": "at 60° to its shortest bond (to Se)", "isotope": "59Co", "quadrupole_coupling_size_MHz": 39.7, "highest_NQR_line_MHz": 8.5}, "Co2": {"Vzz_1e21_V_per_m2": 3.42, "asymmetry": 0.04, "Vzz_axis": "at 60° to its shortest bond (to Se)", "isotope": "59Co", "quadrupole_coupling_size_MHz": 34.8, "highest_NQR_line_MHz": 7.45}, "Se1": {"Vzz_1e21_V_per_m2": 7.4, "asymmetry": 0.12}, "Se2": {"Vzz_1e21_V_per_m2": 7.27, "asymmetry": 0.13}}}, "structure": {"cell": {"a": 15.009, "b": 3.53, "c": 6.12, "beta": 97.88}, "sites": [["Ag", "4i", 0.2502, 0, 0.7195], ["Co", "2a", 0, 0, 0], ["Co", "2d", 0, 0.5, 0.5], ["Se", "4i", 0.0821, 0, 0.6927], ["Se", "4i", 0.4184, 0, 0.8044]], "relaxed_in": "r²SCAN", "starting_structure": "a calculated one from the Alexandria database"}, "ground_state": {"method": "r²SCAN", "program": "dft", "energy_above_hull_meV_per_atom": 15, "magnetic_order": "none"}, "notes_on_the_results": {"notes": ["By Löwdin's projections, Co1's d orbitals hold 7.81 electrons, and dxy + dx²−y² − (dxz + dyz)/2 − dz² is +0.07, with z along the axis of Vzz; Co2's d orbitals hold 7.81 electrons, and dxy + dx²−y² − (dxz + dyz)/2 − dz² is +0.05, with z along the axis of Vzz. These counts move charge from anions to cations, so they compare only between sites with like neighbours, and to about 0.03 electron. A positive imbalance makes Vzz more positive, but uneven p orbitals, which aren't counted, often outweigh it.", "At Ag, Se1 and Se2, a coarser mesh of k-points may change the gradient by up to a quarter, or by 0.04 × 10²¹ V/m² where it is small."]}, "run_times": {"this_property": ["r²SCAN single point with electric field gradients, 2 runs (8 atoms): 44 s (1,152 k-points) and 66 s (2,688 k-points) on 16 vCPUs (Intel Xeon).", "r²SCAN single point (8 atoms, 600 k-points): 10 s on 16 vCPUs (AMD EPYC).", "Together these used 32 vCPU-minutes."]}}